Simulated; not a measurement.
{"formula": "RuRh2Pt3", "space_group": "P2_1/m", "property": "Mössbauer parameters", "of": {"nucleus": "99Ru"}, "method": {"name": "r²SCAN", "program": "dft", "known_error": "In our tests its isomer shifts missed 11 measured ones by 0.06 mm/s on average, of a range of 1.9."}, "notes": ["The parameters are for atoms at rest. Velocities are for the γ ray of 89.4 keV. The coupling is eQVzz, for the excited level's tabulated quadrupole moment Q of +231 mb (Stone, IAEA, INDC(NDS)-0833, 2021).", "The hyperfine field rests on the calculated magnetic order, leaves out its orbital and dipolar parts, which can be as large, and isn't given as a value. In our tests on two oxides, with parallel spins, it was 0.9 and 2.9 times the measured one.", "The isomer shift is against Ru metal, from the density at the nucleus by a straight line that is fitted to the measured shifts of 11 sites. Four of those are complex ions, which we calculated in salts of our own choice. We haven't compared this nucleus's calculated couplings with measured ones.", "Spin–orbit coupling is left out, which can move the gradients at and beside Pt. In our tests it moved some heavy elements' by next to nothing, and Bi's in Bi₂Se₃ by over half.", "The gradients are those of the magnetic state, whose order, uneven filling of the orbitals or slight distortion can give a site a gradient or an asymmetry that the structure's symmetry forbids.", "The remaining notes are on the crystal's structure and ground state.", "The magnetic orders were compared without spin–orbit coupling, which is strong on Ru, and can change which is lowest."], "caution": "Some of these results are doubtful; see the notes after them.", "structure": {"cell": {"a": 5.483, "b": 3.863, "c": 8.198, "beta": 90.16}, "sites": [["Ru", "2e", 0.1235, 0.25, 0.2464], ["Rh", "2e", 0.1179, 0.25, 0.9201], ["Rh", "2e", 0.6296, 0.25, 0.5866], ["Pt", "2e", 0.1232, 0.25, 0.5827], ["Pt", "2e", 0.6268, 0.25, 0.2525], ["Pt", "2e", 0.6293, 0.25, 0.9126]], "relaxed_in": "r²SCAN", "starting_structure": "a calculated one from the Alexandria database"}, "values": {"sites": {"Ru": {"isomer_shift_mm_per_s": -0.26, "quadrupole_coupling_mm_per_s": 0.16, "Vzz_1e21_V_per_m2": 2.06, "asymmetry": 0.41, "Vzz_axis": "along its bonds to Pt and Rh", "contact_hyperfine_field_T": null}}}, "ground_state": {"method": "r²SCAN", "program": "dft", "energy_above_hull_meV_per_atom": 29, "magnetic_order": "antiferromagnetic", "kind_of_order_is_decided_in_this_method": false}, "notes_on_the_results": {"notes": ["At Ru, a coarser mesh of k-points changes the quadrupole coupling by 0.01 mm/s.", "At Ru the calculation gives a contact hyperfine field of size 9.6 T.", "By Löwdin's projections, Ru's d orbitals hold 7.17 electrons, and dxy + dx²−y² − (dxz + dyz)/2 − dz² is +0.06, with z along the axis of Vzz. These counts move charge from anions to cations, so they compare only between sites with like neighbours, and to about 0.03 electron. A positive imbalance makes Vzz more positive, but uneven p orbitals, which aren't counted, often outweigh it.", "The remaining notes are on the crystal's structure and ground state.", "The magnetic order is undecided, since the lowest states are too close to rank with confidence. DFT often gives a metal weak moments that the real one lacks, so this one's may not be real.", "Spin–orbit coupling takes the ground state's largest spin moment from 0.61 to 0.42 μB."]}, "run_times": {"this_property": ["r²SCAN single point with electric field gradients, 2 runs (12 atoms, spin-polarised): 2.3 min (480 k-points) and 5.1 min (1,056 k-points) on 16 vCPUs (AMD EPYC).", "r²SCAN single point (12 atoms, 480 k-points, spin-polarised): 3.4 min on 16 vCPUs (AMD EPYC).", "Together these used 2.9 vCPU-hours."]}}